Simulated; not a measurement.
{"formula": "Sc4Pd15Sn", "space_group": "P4/mmm", "property": "electric field gradients and quadrupole couplings", "method": {"name": "r²SCAN", "program": "our DFT code", "known_error": "In our tests on 74 crystals, 83 quadrupole couplings of various elements lay typically 10% from the measured ones, and within 25% four times in five, though small ones can be far off."}, "notes": ["The gradients are for atoms at rest. Vzz is the tensor's principal value of largest size. A coupling is the size of eQVzz/h, for the isotope's tabulated quadrupole moment Q (Stone, IAEA, INDC(NDS)-0833, 2021). A site's number counts its element's sites in the structure's order.", "Spin–orbit coupling is left out, which can move the gradients at and beside Sn. In our tests it moved some heavy elements' by next to nothing, and Bi's in Bi₂Se₃ by over half."], "caution": "Some of these results are doubtful; see the notes after them.", "values": {"sites": {"Sc1": {"Vzz_1e21_V_per_m2": 0.14, "asymmetry": 0.0, "Vzz_axis": "along c", "isotope": "45Sc", "quadrupole_coupling_size_MHz": 0.725, "highest_NQR_line_MHz": 0.155}, "Sc2": {"Vzz_1e21_V_per_m2": 0.03}, "Pd1": {"Vzz_1e21_V_per_m2": -6.85, "asymmetry": 0.0, "isotope": "105Pd", "quadrupole_coupling_size_MHz": 109, "highest_NQR_line_MHz": 32.8}, "Pd2": {"Vzz_1e21_V_per_m2": -8.15, "asymmetry": 0.02, "isotope": "105Pd", "quadrupole_coupling_size_MHz": 130, "highest_NQR_line_MHz": 39.0}, "Pd3": {"Vzz_1e21_V_per_m2": -8.72, "asymmetry": 0.0, "isotope": "105Pd", "quadrupole_coupling_size_MHz": 139, "highest_NQR_line_MHz": 41.7}, "Pd4": {"Vzz_1e21_V_per_m2": -7.94, "asymmetry": 0.0, "isotope": "105Pd", "quadrupole_coupling_size_MHz": 127, "highest_NQR_line_MHz": 38.0}, "Pd5": {"Vzz_1e21_V_per_m2": -7.94, "asymmetry": 0.1, "isotope": "105Pd", "quadrupole_coupling_size_MHz": 127, "highest_NQR_line_MHz": 37.9}, "Pd6": {"Vzz_1e21_V_per_m2": -8.44, "asymmetry": 0.05, "isotope": "105Pd", "quadrupole_coupling_size_MHz": 135, "highest_NQR_line_MHz": 40.4}, "Sn": {"Vzz_1e21_V_per_m2": null}}}, "structure": {"cell": {"a": 3.984, "c": 19.859}, "sites": [["Sc", "2g", 0, 0, 0.2012], ["Sc", "2g", 0, 0, 0.4005], ["Pd", "1c", 0.5, 0.5, 0], ["Pd", "2e", 0, 0.5, 0.5], ["Pd", "2h", 0.5, 0.5, 0.2002], ["Pd", "2h", 0.5, 0.5, 0.4], ["Pd", "4i", 0, 0.5, 0.1007], ["Pd", "4i", 0, 0.5, 0.3005], ["Sn", "1a", 0, 0, 0]], "relaxed_in": "r²SCAN", "starting_structure": "a guess, made by putting other elements into another crystal's structure, and relaxing or resizing it with learned potentials"}, "ground_state": {"method": "r²SCAN", "program": "our DFT code", "energy_above_hull_meV_per_atom": 0, "magnetic_order": "none"}, "notes_on_the_results": {"notes": ["In 10²¹ V/m², Vzz comes out as −0.1 (asymmetry 0.00) at Sn. That isn't given as a value, since it changes much with the k-points.", "At Sc1, a coarser mesh of k-points changes the gradient by 13%.", "The gradient at Pd1, Pd2, Pd3, Pd4, Pd5 and Pd6 is what is left of large parts that cancel. In our repeats of gradients over 0.3 × 10²¹ V/m² that passed our other checks, our DFT code's and VASP's sizes differed by over a quarter at 3 of 36 sites of Pd and 12 of 55 of Pt.", "At Pd1, Pd2, Pd3, Pd4, Pd5 and Pd6, a coarser mesh of k-points may change the gradient by up to a quarter, or by 0.04 × 10²¹ V/m² where it is small.", "At Sc2 the asymmetry comes out as 0.00, with Vzz along c, and 45Sc's coupling and highest NQR line as 0.167 and 0.036 MHz. Only Vzz is given as a value, and it shows only that the gradient is near zero, since in a metal so small a one may be mostly the k-mesh's noise."]}, "run_times": {"this_property": ["Our DFT code, r²SCAN single point with electric field gradients, 2 runs (20 atoms): 17 s (324 k-points) and 43 s (576 k-points) on 16 vCPUs (Intel Xeon)."]}}